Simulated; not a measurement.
{"material": "amorphous Si₆₃Ca₃₇ oxynitride with 40% N", "nominal_atomic_percent": {"Ca": 15.69, "N": 23.04, "O": 34.56, "Si": 26.71}, "how_its_cells_were_made": "The learned potential PET-MAD-S 1.6 cooled 6 melts of about 102 atoms (starting temperature 3800 to 4200 K) at 84 to 93 K/ps, with its pressure corrected to DFT's, to 45% of their starting temperature, and then to 300 K in a few ps. VASP, in r²SCAN+rVV10 without spin, then relaxed each glass's atoms and volume at 0 K. Springs kept the hot anions from pairing. So fast a quench leaves more disorder than a real glass has, and the composition may really crystallise or unmix.", "cell": "Number 3 of 6. One cell's values scatter about the glass's.", "atoms_in_the_cell": {"Ca": 17, "N": 24, "O": 35, "Si": 27}, "structure": {"method": "A learned potential's quench, last relaxed in r²SCAN+rVV10 by our DFT code.", "cubic_cell_side_angstrom": 11.153, "positions_angstrom": {"Ca": [[0.47, 0.41, 10.9], [7.87, 5.2, 4.81], [3.69, 10.01, 9.6], [4.0, 1.95, 1.28], [1.93, 4.31, 3.0], [10.12, 10.38, 5.08], [6.96, 2.03, 4.25], [9.02, 3.36, 9.85], [4.54, 6.19, 8.48], [2.22, 9.68, 6.07], [10.47, 5.51, 7.23], [2.07, 4.66, 9.2], [3.71, 6.93, 1.21], [8.7, 10.4, 1.0], [7.24, 8.89, 6.93], [1.66, 10.67, 3.08], [6.74, 0.48, 9.26]], "N": [[9.92, 10.22, 9.84], [7.73, 3.16, 6.33], [6.83, 5.45, 1.99], [5.78, 4.43, 4.28], [5.21, 2.13, 7.55], [0.86, 3.36, 4.88], [0.4, 0.83, 8.38], [9.07, 3.76, 3.06], [1.85, 2.67, 7.5], [5.26, 0.55, 5.19], [1.08, 0.58, 5.59], [9.03, 5.99, 1.07], [10.22, 3.29, 7.63], [0.49, 3.26, 9.95], [4.03, 6.46, 5.65], [8.71, 1.04, 8.04], [10.39, 2.3, 0.91], [8.34, 1.17, 2.45], [3.92, 9.23, 4.69], [3.23, 0.24, 7.35], [1.9, 8.24, 2.15], [5.96, 2.71, 2.15], [6.08, 9.47, 9.02], [1.7, 5.2, 6.85]], "O": [[0.46, 4.97, 1.02], [0.56, 8.94, 4.39], [5.56, 4.7, 6.91], [8.62, 8.07, 8.76], [10.87, 6.79, 2.84], [6.6, 3.34, 9.01], [11.04, 10.06, 1.49], [1.91, 9.79, 11.11], [4.64, 1.55, 10.18], [3.43, 3.78, 5.42], [9.75, 1.6, 5.54], [6.29, 7.86, 4.93], [8.17, 9.51, 4.89], [7.16, 0.84, 0.18], [4.68, 7.64, 10.44], [7.91, 3.38, 0.61], [10.92, 1.37, 3.37], [2.43, 6.82, 9.17], [4.14, 4.14, 9.42], [1.7, 7.67, 6.7], [0.03, 7.61, 0.33], [3.79, 0.2, 2.86], [7.84, 8.04, 2.65], [1.71, 6.49, 4.34], [11.1, 7.66, 8.62], [9.09, 5.45, 9.1], [7.14, 7.92, 0.22], [6.62, 6.73, 9.02], [4.02, 4.62, 2.04], [10.05, 9.81, 7.38], [4.76, 7.19, 3.0], [8.26, 6.46, 6.81], [1.89, 2.8, 1.19], [1.96, 9.4, 8.41], [6.11, 9.99, 3.25]], "Si": [[1.57, 7.89, 8.36], [4.94, 2.77, 9.2], [9.7, 2.2, 2.47], [4.71, 4.83, 5.46], [2.3, 6.41, 5.88], [10.01, 8.87, 8.82], [5.55, 4.35, 2.58], [8.14, 6.52, 8.44], [1.91, 3.7, 6.14], [7.27, 1.96, 1.35], [7.11, 8.87, 3.88], [7.58, 6.91, 1.45], [6.43, 3.34, 7.32], [0.16, 1.86, 4.9], [0.35, 2.58, 8.43], [4.71, 10.58, 3.98], [0.97, 7.69, 3.44], [10.0, 0.04, 8.4], [10.68, 6.35, 1.26], [0.94, 8.91, 0.92], [1.71, 0.97, 7.17], [0.5, 3.3, 0.49], [9.08, 2.29, 6.9], [6.16, 8.11, 10.0], [8.32, 4.53, 1.74], [4.63, 7.71, 4.49], [4.5, 0.95, 6.58]]}}, "density": {"method": "The volume that VASP's r²SCAN+rVV10 gave after the learned potential's quench.", "known_error": "It was 4% from the measured density (root mean square) in 45 oxide glasses and dense films.", "g_per_cm3": 2.8}, "thermal_conductivity": {"method": "Calculated by the harmonic theory of Allen and Feldman, in r²SCAN+rVV10 without spin, by our plane-wave PAW DFT code. That relaxed the cell's atoms again at its volume, to 0.003 eV/Å, and found its force constants by perturbation theory, at 500 eV and Γ. They were interpolated to 4×4×4 wavevectors, with the long-ranged forces of the Born charges. A mode's diffusivity sums its couplings to the others by the heat flux, and we gave that sum's delta function a Gaussian's standard deviation of 1.3 meV, which is four spacings of the lower half of the modes. The modes have Bose–Einstein statistics, and the structure is frozen at every temperature. Anharmonicity, the long free paths of sound waves, any electrons' heat and a film's interfaces are left out.", "known_error": "It usually reads low, and it failed its check on films. For about 55 bulk oxide glasses at room temperature, it gave a median 0.8 of the measured value, and 0.65 to 1.1 for eight in ten. About a quarter of those were measured as diffusivities, which we multiplied by our own heat capacities. For 19 oxide and nitride films the median was 0.8 too, but that range was 0.5 to 1.6, and it predicted the changes between one laboratory's films no better than assuming none. In–Zn and In–Ga–Zn oxides read 0.45 to 0.75, and no oxide of Hf or Zr could be checked. Other temperatures are nearly unchecked, and the cold values can be much lower still, as Si₃N₄'s was at 100 K.", "at_300_k_w_per_m_k": 0.829, "along_x_y_and_z_at_300_k_w_per_m_k": [0.871, 0.848, 0.769], "by_temperature_w_per_m_k": {"100 K": 0.429, "150 K": 0.591, "200 K": 0.698, "250 K": 0.774, "300 K": 0.829, "400 K": 0.904, "500 K": 0.949, "600 K": 0.979}}, "dielectric_response": {"method": "Perturbation theory in r²SCAN+rVV10 by our DFT code, on a shifted 2×2×2 mesh, with the ions' part from the harmonic modes at Γ. One soft mode can dominate that part in a cell.", "known_error": "These weren't themselves checked against measurements. In 356 oxide cells both constants were a median 2% above those of a method in VASP, whose static constant erred by about 25% against measured oxides. That one was 1.6 to 1.8 times too high for five of nine films with much La or Zr, and only 0.4 to 0.6 of the four highest measured constants, those of Nb₂O₅, SrTa₂O₆, LaLuO₃ and a bismuth borate.", "electronic_dielectric_constant": 3.18, "static_dielectric_constant": 9.48, "mean_born_charges_e": {"Ca": 2.35, "N": -2.23, "O": -1.93, "Si": 3.0}}, "run_times": ["r²SCAN+rVV10 relaxation, perturbation theory with a field and Allen–Feldman sums in our DFT code (103 atoms): 490 s on 16 vCPUs (AMD EPYC)."]}